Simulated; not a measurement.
{"formula": "C10H12Br7Mo3S8", "space_group": "P-1", "property": "relaxed structure and formation energy", "method": {"name": "r²SCAN+rVV10", "program": "dft", "known_error": "On molecular and organic crystals with hydrogen in our tests, none with a Hubbard U, it put 14 formation energies 0.1 eV per atom below their measured enthalpies, and made volumes 5% too small, on average. Its competing phases and elements may have used any of our builds. Put on one zero, their energies agreed within 0.13 meV per atom in nine of ten, but about one magnetic run in fifty ended in another state."}, "notes": ["The hull is built from a list of measured and predicted phases of these elements, in the same method. Most of those were relaxed by a learned potential and then loosely by DFT, which in a few left the potential's cell as it was.", "In our tests the cohesive energies of 22 transition metals missed by 0.4 eV per atom on average, and a compound carries its elements' errors in proportion.", "The formation energy leaves out zero-point energy, which matters with so much hydrogen.", "The cohesive energy is relative to free atoms, and not to free molecules.", "An organic compound can lie far above the hull and still keep, since its bonds change only over high barriers.", "The groups are judged by their atoms' distances, and leave out bonds to metals.", "A label such as Mo1 counts that element's sites, in the structure's order.", "Our list of phases has no other structure of this formula, so none was compared."], "caution": "Some of these results are doubtful; see the notes after them.", "values": {"formation_energy_eV_per_atom": -0.161, "energy_above_hull_meV_per_atom": 199, "cohesive_energy_eV_per_atom": 4.11, "band_gap_eV": 0.66, "gap_is_direct": false, "least_direct_gap_eV": 0.72, "density_g_per_cm3": 3.03, "volume_Å3_per_atom": 16.95, "magnetic_order": "none", "covalent_groups_of_non_metals_per_formula_unit": {"C10H12S8": 1}, "dimensions_of_bonding": 0, "is_polar": false, "nearest_neighbours_Å": {"C–H": 1.09, "C–C": 1.37, "C–S": 1.72, "Mo–Br": 2.6}, "neighbours": {"Mo1, Mo2 and Mo3": "5 Br at 2.60 to 2.64 Å and 4 Mo at 2.62 to 2.63 Å", "C1, C2, C3 and C10": "3 H at 1.09 Å and 1 S at 1.81 to 1.82 Å", "C4, C5, C6, C7, C8 and C9": "1 C at 1.37 to 1.38 Å and 2 S at 1.72 to 1.74 Å", "H1, H2, H3, H4, H5, H6, H7, H8, H9, H10, H11 and H12": "1 C at 1.09 Å", "S1, S2, S3, S4, S5, S6, S7 and S8": "2 C at 1.72 to 1.82 Å (95 to 103° apart)", "Br1, Br4 and Br7": "1 Mo at 2.60 Å", "Br2, Br3, Br5 and Br6": "3 Mo at 2.61 to 2.64 Å"}, "lowest_mixture_of_other_formulas": [{"formula": "HBr", "space_group": "Cmc2_1", "share_of_atoms": 0.25, "formation_energy_eV_per_atom": -0.264, "structure_is_from": "the Materials Project"}, {"formula": "H3SBr", "space_group": "R3m", "share_of_atoms": 0.25, "formation_energy_eV_per_atom": -0.253, "structure_is_from": "OQMD"}, {"formula": "C", "share_of_atoms": 0.244}, {"formula": "MoS2", "space_group": "P6_3/mmc", "share_of_atoms": 0.225, "formation_energy_eV_per_atom": -0.991, "structure_is_from": "the Materials Project"}, {"formula": "CH4", "space_group": "I-43m", "share_of_atoms": 0.031, "formation_energy_eV_per_atom": -0.258, "structure_is_from": "the Materials Project"}], "energy_above_that_mixture_meV_per_atom": 199}, "structure": {"cell": {"a": 9.615, "b": 12.324, "c": 12.798, "alpha": 65.63, "beta": 82.29, "gamma": 79.74}, "sites": [["Mo", "2i", 0.0215, 0.4749, 0.1503], ["Mo", "2i", 0.0836, 0.6394, 0.9476], ["Mo", "2i", 0.1764, 0.411, 0.9953], ["C", "2i", 0.0741, 0.1686, 0.6739], ["C", "2i", 0.163, 0.909, 0.5522], ["C", "2i", 0.2859, 0.9755, 0.0562], ["C", "2i", 0.2853, 0.8337, 0.3824], ["C", "2i", 0.3167, 0.2681, 0.5872], ["C", "2i", 0.3342, 0.612, 0.4141], ["C", "2i", 0.3467, 0.4879, 0.4626], ["C", "2i", 0.3513, 0.8331, 0.2805], ["C", "2i", 0.3812, 0.2686, 0.4852], ["C", "2i", 0.4676, 0.1976, 0.3056], ["H", "2i", 0.0305, 0.0881, 0.735], ["H", "2i", 0.0223, 0.2478, 0.6887], ["H", "2i", 0.0621, 0.1817, 0.5858], ["H", "2i", 0.0769, 0.8556, 0.5698], ["H", "2i", 0.1239, 0.9886, 0.5701], ["H", "2i", 0.1736, 0.9859, 0.0831], ["H", "2i", 0.2492, 0.8578, 0.6074], ["H", "2i", 0.3153, 0.8979, 0.0337], ["H", "2i", 0.3111, 0.0561, 0.9823], ["H", "2i", 0.3822, 0.2619, 0.2573], ["H", "2i", 0.4341, 0.7631, 0.7158], ["H", "2i", 0.5154, 0.8804, 0.7166], ["S", "2i", 0.2252, 0.9653, 0.4023], ["S", "2i", 0.2594, 0.6966, 0.4914], ["S", "2i", 0.2616, 0.1408, 0.6993], ["S", "2i", 0.2851, 0.4051, 0.6004], ["S", "2i", 0.3932, 0.9646, 0.1674], ["S", "2i", 0.3993, 0.6918, 0.2763], ["S", "2i", 0.4185, 0.14, 0.4582], ["S", "2i", 0.4237, 0.4054, 0.3832], ["Br", "2i", 0.0514, 0.4364, 0.3624], ["Br", "2i", 0.071, 0.2973, 0.8963], ["Br", "2i", 0.1128, 0.2475, 0.1975], ["Br", "2i", 0.1934, 0.8385, 0.8695], ["Br", "2i", 0.241, 0.5744, 0.7939], ["Br", "2i", 0.2814, 0.5273, 0.0916], ["Br", "2i", 0.421, 0.2829, 0.9916]], "relaxed_in": "r²SCAN+rVV10", "before_relaxation": {"source": "a measured one from the Crystallography Open Database", "space_group": "P-1", "cell": {"a": 9.846, "b": 12.408, "c": 12.72, "alpha": 65.76, "beta": 83.01, "gamma": 81.31}, "sites": [["Mo", "2i", 0.0208, 0.4781, 0.1515], ["Mo", "2i", 0.079, 0.6423, 0.9454], ["Mo", "2i", 0.1737, 0.4168, 0.9955], ["C", "2i", 0.083, 0.171, 0.674], ["C", "2i", 0.161, 0.906, 0.545], ["C", "2i", 0.276, 0.983, 0.067], ["C", "2i", 0.291, 0.83, 0.3735], ["C", "2i", 0.3168, 0.2689, 0.5792], ["C", "2i", 0.342, 0.6095, 0.4079], ["C", "2i", 0.3523, 0.485, 0.4548], ["C", "2i", 0.36, 0.8315, 0.277], ["C", "2i", 0.384, 0.2707, 0.4786], ["C", "2i", 0.473, 0.198, 0.297], ["H", "2i", 0.0355, 0.1043, 0.7337], ["H", "2i", 0.0459, 0.2472, 0.6808], ["H", "2i", 0.0673, 0.1769, 0.595], ["H", "2i", 0.0879, 0.8534, 0.5586], ["H", "2i", 0.122, 0.9756, 0.5643], ["H", "2i", 0.1829, 0.9936, 0.1058], ["H", "2i", 0.2384, 0.8602, 0.5957], ["H", "2i", 0.2815, 0.9128, 0.0464], ["H", "2i", 0.2903, 0.0558, 0.996], ["H", "2i", 0.3919, 0.248, 0.2544], ["H", "2i", 0.4483, 0.7533, 0.7223], ["H", "2i", 0.4995, 0.8708, 0.7262], ["S", "2i", 0.2249, 0.9578, 0.3973], ["S", "2i", 0.2615, 0.6913, 0.4847], ["S", "2i", 0.2651, 0.1424, 0.6933], ["S", "2i", 0.2869, 0.4039, 0.5925], ["S", "2i", 0.4016, 0.9585, 0.1614], ["S", "2i", 0.4101, 0.6912, 0.2729], ["S", "2i", 0.4278, 0.1416, 0.4532], ["S", "2i", 0.4299, 0.4069, 0.3771], ["Br", "2i", 0.0501, 0.4462, 0.3628], ["Br", "2i", 0.0728, 0.2996, 0.8992], ["Br", "2i", 0.1132, 0.2561, 0.1994], ["Br", "2i", 0.1843, 0.8421, 0.8673], ["Br", "2i", 0.2307, 0.5792, 0.7928], ["Br", "2i", 0.27, 0.5379, 0.0902], ["Br", "2i", 0.4132, 0.3002, 0.9897]]}}, "measured": ["Measured at 295 K: a = 9.846 Å, b = 12.408 Å, c = 12.720 Å, α = 65.76°, β = 83.01° and γ = 81.31° (Saito et al., Journal of Materials Chemistry, 2012; COD 7208625). The relaxed volume is 3.0% smaller. In the measured cell, the relaxed fractional coordinates put every atom but H within 0.21 Å of its measured place, and every H within 0.41 Å. A measured place of H is often rough, above all where it was found with X-rays, which hardly see H and put it too near the atom that it is bonded to. One C atom's nearest C in the measured crystal lies at 1.32 Å, and in the relaxed one those two lie 1.37 Å apart. Either the calculation or the measurement may be at fault, since published coordinates are often much less sure than the cell."], "notes_on_the_results": {"notes": ["DFT reaches this structure both by itself and after a learned potential has taken the relaxation's first steps. No distortion of lower symmetry was looked for, except any that an order of spins or orbitals brings, so the crystal may be unstable against one.", "With a gap as narrow as this crystal's, r²SCAN+rVV10 can put the wrong valley lowest, as it does in Ge.", "Through its 5 Br, each Mo shares edges with 4 Mo. That count leaves out C and S.", "The strongest bonds, judged by their lengths, form separate C₁₀H₁₂S₈ and Mo₆Br₁₄ groups, and the shortest contact between those is H–H at 2.24 Å. That joins two of one kind of part, and not parts of different kinds. Between atoms other than H it is S–S at 3.31 Å.", "The formation energy is relative to bcc Mo, graphite, H₂ molecules, orthorhombic S₈ and solid Br₂.", "No lower state came from starting with parallel or opposed spins.", "The band gap is indirect, from the zone-boundary point k = (0, 0, 0.5) to the zone-boundary point k = (0.5, 0.5, 0). The least direct gap lies at the zone-boundary point k = (0.5, 0.5, 0). Here k is in the reciprocal axes of the conventional cell.", "In our tests on crystals of molecules, so narrow a gap in r²SCAN+rVV10 was typically 25 to 40% narrower than HSE06's."]}, "run_times": {"relaxation_and_ground_state": ["The learned potential PET-MAD, first guess at the structure, which DFT may not use (80 atoms): 68 s on 4 vCPUs (AMD EPYC).", "r²SCAN+rVV10 single point, 7 runs (80 atoms): from 17 s (12 k-points, light settings) to 1.9 min (4×4×4 k-mesh) on 16 vCPUs (Intel Xeon), summing to 7.6 min.", "r²SCAN+rVV10 relaxation, 5 runs (80 atoms): from 29 s (18 k-points, 2 steps) to 2.8 min (18 k-points, 16 steps) on 16 vCPUs (Intel Xeon), summing to 7.6 min.", "r²SCAN+rVV10 single point with band energies, 2 runs (80 atoms, 24 k-points): 1.7 min (bands at 78 k-points) and 2.1 min (bands at 44 k-points) on 16 vCPUs (Intel Xeon).", "Together these used 5.2 vCPU-hours."]}}